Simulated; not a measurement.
{"formula": "C8H8Br2", "space_group": "P2_1/c", "property": "lattice thermal conductivity", "of": {"temperature_K": 600}, "method": {"name": "the phonons' Boltzmann equation with three-phonon, four-phonon and isotope scattering, and wave-like tunnelling between branches, on forces from r²SCAN+rVV10", "program": "The DFT code, phono3py 4.13 and FourPhonon 1.3, with our own scripts for the force constants", "known_error": "In our tests near 300 K, some in PBEsol, crystals that were too anharmonic for this method or had imaginary modes came out at 0.3 to 4 times the measured value."}, "notes": ["Wavevectors q are in the reciprocal axes of the conventional cell.", "The remaining notes are on the crystal's structure and ground state.", "In a crystal of molecules, the gap in r²SCAN+rVV10 was typically 35 to 45% narrower than by G₀W₀ in our tests."], "caution": "Some of these results are doubtful; see the notes after them.", "structure": {"cell": {"a": 6.159, "b": 10.403, "c": 8.18, "beta": 130.09}, "sites": [["C", "4e", 0.0689, 0.0953, 0.1409], ["C", "4e", 0.2132, 0.5616, 0.518], ["C", "4e", 0.2907, 0.0355, 0.1647], ["C", "4e", 0.4049, 0.5724, 0.1666], ["H", "4e", 0.2671, 0.5085, 0.1693], ["H", "4e", 0.3778, 0.6117, 0.5307], ["H", "4e", 0.3414, 0.5692, 0.0074], ["H", "4e", 0.3678, 0.671, 0.1901], ["Br", "4e", 0.1494, 0.2303, 0.33]], "relaxed_in": "r²SCAN+rVV10", "starting_structure": "a measured one from the Crystallography Open Database"}, "values": {"conductivity_W_per_m_K": null}, "ground_state": {"method": "r²SCAN+rVV10", "program": "dft", "energy_above_hull_meV_per_atom": 111, "magnetic_order": "none"}, "notes_on_the_results": {"notes": ["The conductivity isn't settled, since the calculation gives its phonons a mean width of 40.5% of their frequencies, counting none as over 100%, which is too wide for the method, whose limit is 8%. That width may be the method's error, since the crystal has stiff bonds, with phonons up to 3173 cm⁻¹, and where such bonds swing, as in a molecular ion, this method can overstate four-phonon scattering. Without four-phonon scattering, whose calculated rates are unsure once they are so high, the mean width would be 3.6%. The fitted force constants give no imaginary phonon.", "Much of the heat would pass by tunnelling between modes, which this method overestimates in a crystal of weakly bound layers, chains or molecules. The solution itself came to 2.62 W/(m K), as a mean over directions. That and the figures below may be far off, and count as no values. In our tests, crystals that were too anharmonic mostly came out at 0.4 to 0.9 times their measured conductivities, but CuI at 4 times. The force constants were fitted to the forces in 70 randomly displaced supercells, with Born charges found by perturbation theory with r²SCAN.", "By direction, the solution came to 2.79 W/(m K) along a, 2.94 along b and 2.77 along c, and its principal values are 1.96, 2.94 and 2.96. The lowest lies 24° from the normal to a and b. The lowest isn't settled, since much of it is tunnelling between modes, which this method overestimates across weakly bound layers or chains. The middle principal value, 2.94, may be too high, since 96% of it is tunnelling between modes, which this method overestimates across weakly bound chains or molecules.", "The heat capacity is 2.33 MJ/(m³ K). In displacements as large as classical thermal motion's, the cubic forces are 18% of the harmonic ones. The strongest bonds set that figure, which says little of a loosely held atom. Over all the modes, most of which carry little heat, the phonons' widths are on average 40.5% of their frequencies, and would be 3.6% without four-phonon scattering. Four-phonon collisions make 58% of the scattering of those that carry the heat.", "Half of the heat is carried by phonons below 29 cm⁻¹, and nine tenths below 54, in a spectrum that reaches 3173 and whose widest gap runs from 1612 to 3018. Half is carried by free paths of over 3.3 nm, in modes that hold 0.66% of the heat capacity. Half is carried by phonons that are faster than 1.5 km/s, and half by those that live longer than 2.2 ps. These medians follow whichever modes still carry the heat, so more scattering can raise them.", "By frequency, 28% of the heat is carried below 20 cm⁻¹, and from there, in steps of 10 cm⁻¹, the shares are 26, 17, 14, 8 and 3%, with 4% above 70. By branch, counted from the lowest at each wavevector, the first 6 carry 25, 28, 19, 8, 4 and 3%, and the other 102 together 12%.", "These are the 8 modes with the largest shares of the heat on this mesh of 175 wavevectors, each with its number of equivalent wavevectors, its frequency, speed and lifetime, and their joint share: branch 3 at q = (0, 1/5, 0), ×2, 18 cm⁻¹, 2.7 km/s, 6.0 ps, 5.5%; branch 2 at q = (0, 1/5, 0), ×2, 17 cm⁻¹, 2.5 km/s, 6.5 ps, 5.3%; branch 3 at q = (0, 0, 1/5), ×2, 29 cm⁻¹, 2.3 km/s, 4.2 ps, 4.6%; branch 1 at q = (0, 1/5, 1/5), ×4, 18 cm⁻¹, 2.3 km/s, 2.3 ps, 4.0%; branch 2 at q = (0, 0, 1/5), ×2, 28 cm⁻¹, 2.4 km/s, 2.9 ps, 3.4%; branch 1 at q = (0, 1/5, 0), ×2, 13 cm⁻¹, 2.0 km/s, 5.2 ps, 2.7%; branch 2 at q = (1/7, 0, −1/5), ×2, 19 cm⁻¹, 2.1 km/s, 3.0 ps, 2.5%; branch 2 at q = (1/7, 1/5, −1/5), ×4, 23 cm⁻¹, 2.0 km/s, 1.9 ps, 2.3%. The modes nearest Γ also stand for the longer waves that the mesh misses, so their shares, and those of the lowest frequencies, depend on the mesh. The four-phonon rates are sampled at random, so the lifetime and share of a mode that is scattered mostly that way can be far off.", "It would be 14% higher without four-phonon scattering, the same with one isotope of each element, and the same by relaxation times, which treat every collision as resisting the flow. Tunnelling between modes gives 95% of it, or 2.5 W/(m K), which is left out of the shares of the heat above. In grains of 100 nm, whose walls scatter every phonon, it is 2.62 W/(m K), or 100% as much. That includes 2.5 W/(m K) of tunnelling, which was calculated again with the walls' scattering added to the modes' widths. Of the heat in those grains, tunnelling aside, half is carried below 29 cm⁻¹ and nine tenths below 55, and the lowest three branches carry 71%. Tunnelling isn't calculated again for the mean values without four-phonon scattering and with one isotope of each element, but is held at 2.5 W/(m K).", "By the fitted force constants, the lowest optical mode at Γ is 44 cm⁻¹, with 82% of its kinetic energy on Br and 15% on C; and the lowest mode of the waves that double the cell, at q = (1/2, 0, 0), is 28 cm⁻¹, with 86% of its kinetic energy on Br and 12% on C. Under 40 cm⁻¹ the fit can be off by tens of cm⁻¹, and can hide a weak instability. A mode can be low because its atoms are heavy, so these shares needn't show which atom is held most loosely.", "At 600 K its phonons are strongly damped. Heat then also shifts their frequencies, which is left out, and can change the value by a third or more. The widths and the four-phonon share may be too high, and the conductivity too low, since the crystal has stiff bonds, with phonons up to 3173 cm⁻¹, and where such bonds swing, as in a molecular ion, this method can overstate four-phonon scattering. Hydrogen's zero-point motion is large, and its effect on the force constants is left out. In our test, r²SCAN gave LiH 1.5 times its measured conductivity, and NaH 3 times a pressed pellet's.", "A separate calculation of its harmonic spectrum, by frozen waves, found no imaginary mode at its own wavevectors."]}, "run_times": {"this_property": ["Drawing of randomly displaced supercells: 4 s on 4 vCPUs (AMD EPYC).", "r²SCAN+rVV10 single point, 74 runs: from 5 s (108 atoms, 2 k-points) to 43 s (180 atoms, 4 k-points) on 16 vCPUs (Intel Xeon), summing to 16 min.", "r²SCAN DFPT permittivity and Born charges with their ground state (36 atoms, 36 k-points, further k-points of its own for the field's response): 31 s on 16 vCPUs (Intel Xeon).", "phono3py and FourPhonon, phonon Boltzmann transport with three-phonon scattering and randomly sampled four-phonon processes, after a fit of force constants to given forces (36 atoms, 175 three-phonon q-points): 10 min on 16 vCPUs (AMD EPYC).", "Together these used 7.3 vCPU-hours."]}}